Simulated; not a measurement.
{"formula": "ZnS", "space_group": "P3m1", "property": "effective masses", "method": {"name": "r²SCAN without spin–orbit coupling or phonons, as the bare bands' conductivity masses, averaged over each edge's carriers at 300 K", "program": "The DFT code and BoltzTraP2 26.3.1", "known_error": "In our tests against HSE06 with spin–orbit coupling, r²SCAN's mean masses were 8% off for the electrons of 12 semiconductors and 13% off for the holes of nine, which were mostly too light."}, "notes": ["A carrier's mass is the harmonic mean over directions.", "The distance to the next band is the least at one k-point, among the states within 0.1 eV of the edge.", "Spin–orbit coupling splits a degenerate valence top, and can make the holes' density-of-states mass lighter.", "The remaining notes are on the crystal's structure and ground state.", "The gap in r²SCAN is typically 20 to 30% too narrow, by our tests."], "structure": {"cell": {"a": 3.81, "c": 49.821}, "sites": [["Zn", "1a", 0, 0, 0], ["Zn", "1a", 0, 0, 0.1251], ["Zn", "1a", 0, 0, 0.3125], ["Zn", "1a", 0, 0, 0.4376], ["Zn", "1a", 0, 0, 0.6875], ["Zn", "1a", 0, 0, 0.8127], ["Zn", "1b", "1/3", "2/3", 0.0625], ["Zn", "1b", "1/3", "2/3", 0.25], ["Zn", "1b", "1/3", "2/3", 0.5], ["Zn", "1b", "1/3", "2/3", 0.6251], ["Zn", "1b", "1/3", "2/3", 0.8751], ["Zn", "1c", "2/3", "1/3", 0.1876], ["Zn", "1c", "2/3", "1/3", 0.375], ["Zn", "1c", "2/3", "1/3", 0.5625], ["Zn", "1c", "2/3", "1/3", 0.7501], ["Zn", "1c", "2/3", "1/3", 0.9375], ["S", "1a", 0, 0, 0.0468], ["S", "1a", 0, 0, 0.1719], ["S", "1a", 0, 0, 0.3593], ["S", "1a", 0, 0, 0.4844], ["S", "1a", 0, 0, 0.7344], ["S", "1a", 0, 0, 0.8595], ["S", "1b", "1/3", "2/3", 0.1095], ["S", "1b", "1/3", "2/3", 0.2968], ["S", "1b", "1/3", "2/3", 0.5468], ["S", "1b", "1/3", "2/3", 0.6719], ["S", "1b", "1/3", "2/3", 0.9219], ["S", "1c", "2/3", "1/3", 0.2344], ["S", "1c", "2/3", "1/3", 0.4219], ["S", "1c", "2/3", "1/3", 0.6095], ["S", "1c", "2/3", "1/3", 0.797], ["S", "1c", "2/3", "1/3", 0.9844]], "relaxed_in": "r²SCAN", "starting_structure": "a calculated one from the Materials Project"}, "values": {"electron_mass_mₑ": 0.21, "electron_masses_by_direction_mₑ": {"in the ab plane": 0.21, "along c": 0.2}, "electron_density_of_states_mass_mₑ": 0.2, "effective_density_of_conduction_states_at_300_K_per_cm3": 2.2e+18, "conduction_bottom_at": "Γ", "distance_to_the_next_conduction_band_eV": 0.01, "hole_mass_mₑ": 1.3, "hole_masses_by_direction_mₑ": {"in the ab plane": 1.1, "along c": 1.9}, "hole_density_of_states_mass_mₑ": 1.9, "effective_density_of_valence_states_at_300_K_per_cm3": 6.5e+19, "valence_top_at": "Γ", "distance_to_the_next_valence_band_eV": 0.0}, "measured": ["Measured on ZnS (phase not stated): electron mass 0.28 m_e (300 K).", "Measured on ZnS (wurtzite, P63mc): electron mass 0.28 m_e (in the basal plane).", "Measured on ZnS (wurtzite, P63mc): electron mass 0.28 m_e (along c).", "Measured on ZnS (hexagonal (C6v)): electron mass 0.28 m_e (single crystal).", "Measured on ZnS (phase not stated): hole mass 0.58 m_e.", "Measured on ZnS (hexagonal): hole mass 0.49 m_e (in the basal plane, heavy hole).", "Measured on ZnS (wurtzite, P63mc): hole mass 1.4 m_e (along c, A valence band).", "Measured on ZnS (α, P63mc): hole mass 0.5 m_e (in the basal plane).", "Measured on ZnS (wurtzite, P63mc): hole mass 1.4 m_e (along c).", "Measured on ZnS (phase not stated): hole mass 0.59 m_e.", "Measured on ZnS (wurtzite, P63mc): hole mass 0.51 m_e (in the basal plane).", "Measured on ZnS (P63mc): hole mass 1.4 m_e (along c, top)."], "ground_state": {"method": "r²SCAN", "program": "dft", "energy_above_hull_meV_per_atom": 0, "magnetic_order": "none"}, "notes_on_the_results": {"notes": ["Two bands meet at the valence top, to within 5 meV."]}, "run_times": {"this_property": ["r²SCAN single point with band energies, 6 runs (32 atoms, 36 k-points): from 13 s (bands at 16 k-points) to 1.9 min (bands at 320 k-points) on 16 vCPUs (AMD EPYC), summing to 5.9 min.", "BoltzTraP2, band interpolation and Boltzmann transport (32 atoms, 24 bands, 179 irreducible k-points): 18 s on 4 vCPUs (AMD EPYC).", "Together these used 96 vCPU-minutes."]}}